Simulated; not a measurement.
{"formula": "TiCu2Zn", "space_group": "Fm-3m", "property": "Bader charges", "method": {"name": "r²SCAN, with Bader's analysis of the density", "program": "our DFT code", "known_error": "In our tests on over 100 crystals, our DFT code's and VASP's mean charges of an element differed by 0.01 e in the median, and by about 0.3 e at most, in perchlorates, where our DFT code's match a calculation with all the electrons."}, "notes": ["A Bader charge is not an oxidation state: in a salt it's usually smaller, and in an alloy it also counts how the atoms share the space.", "Our own script averages the atoms' charges, and gives any maximum of the density on a bond between two like atoms of a non-metal or metalloid to those atoms.", "Electrons between the atoms, as in an electride, count as an atom's unless the density has a maximum there."], "values": {"mean_charges_e": {"Ti": 1.38, "Cu": -0.64, "Zn": -0.09}, "mean_basin_volumes_Å3": {"Ti": 10.1, "Cu": 14.4, "Zn": 13.3}}, "structure": {"cell": {"a": 5.933}, "sites": [["Ti", "4a", 0, 0, 0], ["Cu", "8c", 0.25, 0.25, 0.25], ["Zn", "4b", 0.5, 0.5, 0.5]], "relaxed_in": "r²SCAN", "starting_structure": "a calculated one from the Materials Project"}, "ground_state": {"method": "r²SCAN", "program": "our DFT code", "energy_above_hull_meV_per_atom": 0, "magnetic_order": "none"}, "run_times": {"this_property": ["Our DFT code, r²SCAN single point with Bader charges (4 atoms, 16×16×16 k-mesh): 10 s on 4 vCPUs (AMD EPYC)."]}}